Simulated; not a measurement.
{"formula": "CsFePdF6", "space_group": "P312", "property": "refractive index and optical absorption", "method": {"name": "r²SCAN+U by independent particles, moved to HSE06's gap, without excitons, local fields, phonons or spin–orbit coupling", "program": "dft", "known_error": "We have no test on magnets, and in our tests on 54 other crystals with direct gaps over 1.2 eV, it missed the refractive index measured below the gap by 3% on average."}, "notes": ["In a magnet one shift for all transitions is crude, and those within an ion's own shell, which colour many such crystals, are missing.", "The onsets share the error of HSE06's gap. In our tests on 44 magnetic insulators of 3d metals, HSE06 missed the measured gap, mostly an edge of absorption, by 0.7 eV on average, and was usually too wide.", "Coordinates of k are in the reciprocal axes of the conventional cell.", "The remaining notes are on the crystal's structure and ground state.", "r²SCAN+U can choose the wrong magnetic order, or give one to a crystal that really has none."], "caution": "The crystal's structure or ground state is in some doubt; see the notes after the results.", "structure": {"cell": {"a": 5.583, "c": 6.417}, "sites": [["Cs", "1a", 0, 0, 0], ["Fe", "1d", "1/3", "2/3", 0.5], ["Pd", "1f", "2/3", "1/3", 0.5], ["F", "6l", 0.0309, 0.393, 0.6705]], "relaxed_in": "r²SCAN+U (U = 2.5 eV on Fe)", "starting_structure": "a calculated one from the Alexandria database"}, "values": {"refractive_index_at_long_wavelengths": 1.51, "electronic_permittivity": 2.28, "refractive_index_at_589_nm": 1.53, "refractive_index_at_589_nm_by_polarisation": {"across c": 1.55, "along c": 1.49}, "birefringence_at_long_wavelengths": 0.047, "birefringence_at_589_nm": 0.056, "abbe_number": 36, "onset_of_direct_absorption_at_1_per_μm_eV": 4.2, "onset_above_band_gap_eV": 0.07, "onset_of_direct_absorption_at_10_per_μm_eV": 4.32, "direct_absorption_at_589_nm_per_μm": 0, "efficiency_of_an_ideal_solar_cell_0.5_μm_thick_by_direct_absorption_percent": 0.0}, "ground_state": {"method": "r²SCAN+U", "program": "dft", "energy_above_hull_meV_per_atom": 43, "magnetic_order": "ferrimagnetic", "kind_of_order_is_decided_in_this_method": false}, "notes_on_the_results": {"notes": ["Every transition is moved up by 1.56 eV, which makes the least direct gap 4.17 eV, as in HSE06. The band gap in HSE06 is 4.14 eV, and without a phonon or the flip of a spin nothing is absorbed between the two.", "The transition across r²SCAN+U's least direct gap, at a point near k = (0.66, −0.33, 0.25), is forbidden or nearly so: its Kane energy 2|p|²/m is under 0.01 eV. The first transition at that point whose mean Kane energy is 1 eV or more lies 2.87 eV higher.", "The polarisations' onsets lie close together: their spread, from where one reaches 1 per μm to where all do, is 0.03 eV.", "Up to 11 eV, the mean ε₂, smoothed by 0.1 eV, has 6 peaks, of which the lowest in energy and the most prominent are 0.64 at 4.4 eV, 0.76 at 5.4 eV, 2.6 at 7.1 eV and 1.1 at 9.5 eV.", "The remaining notes are on the crystal's structure and ground state.", "The crystal lies 43 meV per atom above another structure of this formula, one from our own calculations in space group Imma.", "The magnetic order is undecided, since the lowest states are too close to rank with confidence.", "The crystal has moments on Pd, which has no U, and in our tests on such compounds the gap in r²SCAN+U was typically a third of HSE06's."]}, "run_times": {"this_property": ["HSE06 single point with band energies (9 atoms, 4×4×4 k-mesh, bands at 2 k-points, spin-polarised): 77 s on 16 vCPUs (Intel Xeon).", "r²SCAN+U single point with independent-particle optics (9 atoms, 294 k-points, 89 bands, k·p interpolation between the k-points, spin-polarised): 2.0 min on 4 vCPUs (Intel Xeon).", "r²SCAN+U single point with independent-particle optics (9 atoms, 294 k-points, 1 k-point for the optics, 27 empty bands, spin-polarised): 77 s on 4 vCPUs (Intel Xeon).", "Together these used 34 vCPU-minutes."]}}